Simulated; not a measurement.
{"formula": "CsLiPuO3", "space_group": "P2_1/m", "property": "refractive index and optical absorption", "method": {"name": "r²SCAN by independent particles, moved to HSE06's gap, without excitons, local fields, phonons or spin–orbit coupling", "program": "dft", "known_error": "We have no test on magnets, and in our tests on 54 other crystals with direct gaps over 1.2 eV, it missed the refractive index measured below the gap by 3% on average."}, "notes": ["Spin–orbit coupling, which is left out, splits a partly filled f shell, and may change the gap and this spectrum markedly.", "The onsets share the error of HSE06's gap. We have no test on such magnets, and in our tests on four magnetic dioxides of actinides HSE06 missed the measured gap by 0.3 eV on average.", "The remaining notes are on the crystal's structure and ground state.", "A partly filled 5f shell has several states in r²SCAN, and a calculation can end in one that is up to 0.1 eV per atom above the lowest, with another gap and another ranking of the magnetic orders.", "r²SCAN puts the filled 5f levels of plutonium too high and the empty ones too low, so the real gap may be much wider than r²SCAN's, as it was by 1.5 to 2 eV in our tests of three dioxides.", "r²SCAN can choose the wrong magnetic order, or give one to a crystal that really has none."], "caution": "Some of these results are doubtful; see the notes after them.", "values": {"refractive_index_at_long_wavelengths": 1.89, "electronic_permittivity": 3.57, "refractive_index_at_589_nm": 1.95, "refractive_index_at_589_nm_by_polarisation": {"at 32° from a": 1.78, "at 53° from c": 2.02, "along b": 2.06}, "birefringence_at_long_wavelengths": 0.212, "birefringence_at_589_nm": 0.285, "abbe_number": 13, "onset_of_direct_absorption_at_1_per_μm_eV": 2.9, "onset_above_band_gap_eV": 0.21, "onset_of_direct_absorption_at_10_per_μm_eV": 3.39, "direct_absorption_at_589_nm_per_μm": 0, "efficiency_of_an_ideal_solar_cell_0.5_μm_thick_by_direct_absorption_percent": 5.3}, "structure": {"cell": {"a": 7.953, "b": 3.598, "c": 8.071, "beta": 110.7}, "sites": [["Cs", "2e", 0.2182, 0.25, 0.2638], ["Li", "2e", 0.0711, 0.25, 0.5954], ["Pu", "2e", 0.6814, 0.25, 0.1553], ["O", "2e", 0.153, 0.25, 0.8537], ["O", "2e", 0.5137, 0.25, 0.8622], ["O", "2e", 0.8303, 0.25, 0.4309]], "relaxed_in": "r²SCAN", "starting_structure": "a calculated one from the Alexandria database"}, "ground_state": {"method": "r²SCAN", "program": "dft", "energy_above_hull_meV_per_atom": 0, "magnetic_order": "ferromagnetic", "kind_of_order_is_decided_in_this_method": false}, "notes_on_the_results": {"notes": ["Every transition is moved up by 1.91 eV, which makes the least direct gap 2.90 eV, as in HSE06. The band gap in HSE06 is 2.69 eV, and without phonons nothing is absorbed between the two.", "The transition across r²SCAN's least direct gap, at Γ, is forbidden or nearly so: its Kane energy 2|p|²/m is under 0.01 eV. No transition at that point up to 3.0 eV higher has a mean Kane energy of 1 eV.", "Some polarisation reaches 1 per μm at 2.90 eV, and at 3.74 eV all of them do, a spread of 0.85 eV. The first polarisation lies along b and the last at 26° from c, 90° apart.", "Up to 10 eV, the mean ε₂, smoothed by 0.1 eV, has peaks of 1.7 at 3.8 eV and 3.2 at 8.2 eV.", "The mean indices, the absorption, its onsets and the efficiency are from n and k averaged over the three principal polarisations, whose permittivities are the eigenvalues of the complex tensor. The electronic permittivity is the mean of those eigenvalues in the static limit, and so needn't be the mean index squared.", "Sunlight (AM1.5G) offers 4.1 mA/cm² above the band gap of 2.69 eV, of which a film 500 nm thick on a mirror, with no reflection at its front, absorbs 2.4 by direct transitions. With only the radiative loss of a perfect absorber with that gap, a film's efficiency would be 5.3%. That is as uncertain as the absorption near the edge.", "The shift exceeds the gap that it corrects, so the strength of the absorption near the edge is uncertain. Where that absorption is strong, the index is uncertain too, even at long wavelengths. In a magnet one shift for all transitions is crude, and those within an ion's own shell, which colour many such crystals, are missing. With Pu, spin–orbit coupling could lower the edge by anything from almost nothing to about 1.2 eV, and no value from this spectrum is corrected for that. If p, d or f levels of Pu form a band edge, spin–orbit coupling mixes them, which can brighten a weak or forbidden transition, though not one that parity forbids, and can shrink the spread between polarisations. r²SCAN misplaces the f levels of Pu, so the transitions from or to them are unreliable.", "The remaining notes are on the crystal's structure and ground state.", "The ground state's moments on plutonium are the spins alone, without the orbital moments that spin–orbit coupling brings. The real moments on plutonium, and their order, may be quite different, or they may vanish.", "The magnetic order is undecided, since the lowest states are too close to rank with confidence."]}, "run_times": {"this_property": ["HSE06 single point with band energies, 2 runs (12 atoms, 48 k-points, bands at 8 k-points, spin-polarised): 4.5 to 5.1 min each on 16 vCPUs (Intel Xeon).", "PBEsol+U single point, 2 runs (12 atoms, 12 k-points, spin-polarised): 12 to 13 s each on 4 vCPUs (Intel Xeon).", "PBEsol+U search for the lowest filling of the orbitals (12 atoms, 12 k-points, spin-polarised, light settings): 43 s on 4 vCPUs (Intel Xeon).", "r²SCAN single point with independent-particle optics, 2 runs (12 atoms, 240 k-points, spin-polarised): 67 s (1 k-point for the optics, 41 empty bands) and 4.9 min (68 empty bands, k·p interpolation between the k-points) on 16 vCPUs.", "Together these used 4.2 vCPU-hours."]}}